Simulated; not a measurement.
{"material": "amorphous SiO₂/largely crystalline HfO₂ with an oxide layer of Al, at 10.9×10¹⁴ cations/cm²", "family": "thinner and thicker dipole layers between amorphous silica and largely crystalline hafnia", "design": {"dopant": "Al", "codopant": null, "share": 50, "cations": 12}, "added_cations_1e14_per_cm2": {"Al": 10.88}, "method": "Learned potentials made this structure. NEP89 quenched the two films, and PET-MAD relaxed them, and then, with every mass set to 25 u, melted the middle of the stack at 5000 K, held it at 3200 K for 4.5 ps, cooled it to 1400 K in 9 ps and then to 100 K, and relaxed it. r²SCAN at 500 eV (PAW, Γ point, dipole correction) then relaxed it for up to 12 steps, towards 0.12 eV/Å. Atoms tagged 0 stayed where the potentials put them, and those tagged 2 moved as one body. The undoped stacks' and crystalline oxides' values were calculated beforehand in the DFT code, with the same PAW files. A threshold shift is the vacuum step of a blank, which is the same stack with a layer of HfO₂, less this stack's. The blank's layer has as many cations as this one. What HSE06 adds to the blank is taken from a blank with eight. No cell was tested for whether bonds still join the silica to the hafnia.", "check_against_measurements": "At this dose the method failed its check. With La, Al and Y, mean shifts from the blank were 0.37 V off, where predicting no shift gives 0.29, though the three came out in the measured order. From the stack with no layer, which wasn't the check's zero, they were 0.20 V off. The measured values were interpolated or scaled from other doses, and the other elements and quantities are unchecked at this one. Measured with Al alone, in other stacks: +40 mV for each 10¹⁴/cm² (Suarez-Segovia et al., IEEE Electron Device Letters), and +0.12 V for 0.56 nm of its oxide (Zheng et al., IEEE Transactions on Electron Devices, 2022).", "limits": "There is no silicon channel, gate metal or fixed charge, and the layer was put at the interface by hand. The potentials have no explicit long-range electrostatics. PET-MAD's energies favour large dipoles more than r²SCAN's do, so it probably exaggerates differences between layers. The slab's free faces can set its gap. The melt's height is fixed by an assumed volume for each oxide, which the added thickness mostly repeats.", "note": "This is one small glass. Its step scatters from glass to glass by 0.6 to 1.2 V, depending on the layer, so only the mean of many is a prediction. A state's shares are as the DFT code divides it among the atoms, and another division would give other shares.", "zero_of_the_shifts": "The blank only adds HfO₂ to HfO₂, which should shift nothing, yet its vacuum step lies 0.41 ± 0.05 V from that of the stack with no layer, for an unknown cause. So the zero of these shifts is unsure by about that much, and those from the blank were mostly more negative than the measured ones.", "threshold_shift_of_all_cells_V": {"mean": 0.295, "standard_error": 0.088, "cells": 125, "mean_from_the_stack_with_no_layer": 0.718}, "r2SCAN": {"vacuum_step_hafnia_less_silica_eV": -3.022, "slab_gap_eV": 3.433, "highest_filled_state_shares": {"Si": 0.01, "O": 0.95, "Hf": 0.0, "Al": 0.04}, "lowest_empty_state_shares": {"Si": 0.0, "O": 0.4, "Hf": 0.6, "Al": 0.0}, "threshold_shift_V": 1.029, "largest_force_left_eV_per_angstrom": 0.056, "dopants": {"Al": {"effective_coordination_number": 3.96, "oxygen_bond_angstrom": 1.777, "share_of_its_oxygens_on_Si": 0.32, "share_of_its_oxygens_on_Hf": 0.56}}, "Si_O_Si_bridges": 42, "oxygens_on_one_Si": 12, "O_O_bonds": 0}, "structure_from_the_learned_potentials": {"cell_angstrom": [10.5, 10.5, 29.0], "elements": "Si Si Si O O Si O Si O O O O O Si O Si O Si O O O Si O O Si O O O O O Si Si Si O Si Si O Si O O O O Si O Si O O O O O Si Si O O O Si Si O O O Si O O Si O O O O O O O O O O Hf O Hf Hf Hf O O Hf O O O O O O Hf Hf O Hf Hf O O Hf Hf O O Hf Hf Hf O O O Hf O Hf O Hf Hf O O O O O Hf O O Hf O O O O O O O O O O Hf O O O O O Hf O O Hf O O O Hf O Al O Al Al O O Al Al Al Al O O O O O O O O O Al Al O O Al O Al O Al O", "tags": "011111111000010101011101111100100011001111100111110000000001000010010111211122221121122112212122121221212111221211121122111121211211222121222221111111111111111111111111111111", "positions_angstrom": [[6.223, 4.49, 6.417], [6.36, 4.431, 9.487], [8.379, 2.587, 10.704], [5.454, 1.744, 12.53], [0.287, 5.021, 11.973], [1.207, 5.662, 10.804], [0.917, 4.891, 9.392], [1.597, 0.009, 12.643], [0.986, 7.245, 10.539], [4.187, 0.811, 5.766], [7.568, 8.087, 5.868], [6.368, 3.982, 7.944], [7.666, 4.291, 5.669], [4.824, 8.614, 10.815], [9.73, 7.758, 7.349], [4.092, 1.69, 11.747], [4.166, 2.169, 7.96], [10.049, 0.638, 16.624], [9.373, 4.705, 7.603], [0.663, 7.805, 15.915], [3.458, 3.156, 11.578], [9.469, 4.592, 12.841], [4.89, 8.663, 6.221], [1.97, 6.511, 18.091], [8.473, 7.513, 12.46], [7.349, 5.707, 9.515], [8.19, 7.718, 10.818], [6.175, 9.548, 10.336], [3.679, 10.112, 8.06], [10.27, 10.38, 7.076], [7.27, 10.379, 9.402], [9.988, 9.17, 8.09], [6.169, 7.696, 6.677], [6.127, 0.39, 8.242], [6.957, 7.239, 9.8], [4.039, 4.67, 11.48], [9.416, 6.224, 5.319], [9.2, 7.764, 5.814], [9.53, 3.105, 9.705], [2.747, 5.598, 11.232], [9.784, 4.334, 14.424], [1.894, 9.531, 14.015], [1.722, 8.631, 10.122], [8.571, 9.499, 8.767], [10.389, 3.931, 8.616], [5.554, 7.186, 10.624], [8.036, 1.013, 10.331], [6.966, 3.278, 10.41], [3.357, 8.543, 10.071], [2.972, 0.837, 12.595], [9.216, 4.729, 5.973], [3.746, 9.859, 6.44], [6.428, 7.874, 8.3], [5.076, 3.48, 5.811], [2.205, 9.547, 5.899], [0.645, 10.102, 5.743], [0.906, 2.618, 6.074], [0.977, 9.071, 8.71], [0.717, 1.18, 5.271], [4.906, 4.699, 10.105], [3.995, 2.358, 6.34], [5.842, 6.102, 6.378], [2.51, 2.918, 5.948], [4.596, 0.791, 8.722], [4.26, 0.963, 10.283], [0.59, 2.769, 7.694], [10.373, 3.712, 5.397], [1.355, 9.713, 11.275], [10.183, 8.895, 5.048], [4.554, 8.881, 12.355], [0.255, 0.781, 13.031], [4.759, 5.148, 12.844], [9.663, 4.521, 22.13], [5.204, 10.314, 14.459], [6.29, 7.091, 16.528], [4.401, 6.717, 17.526], [0.914, 0.386, 22.423], [6.163, 8.294, 23.52], [2.659, 3.048, 23.522], [6.163, 9.768, 22.13], [4.65, 3.296, 20.005], [0.783, 4.803, 18.474], [6.162, 1.796, 21.937], [2.7, 4.161, 18.9], [4.424, 8.55, 19.927], [4.411, 1.751, 23.895], [0.913, 1.756, 23.895], [4.348, 0.737, 20.254], [6.193, 2.061, 19.776], [9.663, 3.05, 23.522], [2.664, 9.771, 22.136], [9.618, 1.915, 19.801], [6.16, 3.047, 23.522], [7.268, 8.226, 13.222], [0.913, 7.004, 23.896], [9.666, 8.299, 23.524], [4.275, 10.046, 18.425], [2.663, 1.798, 21.936], [2.881, 1.473, 15.351], [4.412, 0.384, 22.422], [4.41, 5.633, 22.415], [7.732, 9.876, 18.592], [6.166, 7.045, 21.933], [4.419, 5.996, 20.212], [7.909, 1.752, 23.893], [2.793, 2.354, 19.877], [3.075, 6.191, 15.068], [4.571, 4.795, 18.459], [7.914, 7.002, 23.889], [0.912, 5.638, 22.419], [6.041, 7.343, 19.819], [0.909, 4.198, 23.948], [8.132, 5.762, 20.243], [0.853, 5.885, 20.304], [9.286, 4.047, 17.619], [4.411, 4.193, 23.943], [9.615, 7.315, 19.922], [2.45, 9.092, 18.592], [9.669, 1.801, 21.938], [2.664, 8.297, 23.522], [9.8, 10.049, 15.387], [3.634, 9.352, 16.407], [0.659, 3.132, 19.705], [7.92, 0.568, 20.252], [7.911, 4.194, 23.944], [8.47, 5.874, 12.709], [9.665, 9.771, 22.135], [7.811, 8.402, 19.996], [6.622, 5.973, 18.328], [6.162, 4.518, 22.13], [2.553, 7.436, 19.853], [7.992, 3.132, 19.871], [4.414, 7.0, 23.888], [2.662, 7.048, 21.935], [9.673, 7.05, 21.936], [0.803, 8.442, 20.214], [7.912, 5.633, 22.417], [0.76, 0.595, 20.185], [2.66, 4.521, 22.133], [7.912, 0.383, 22.422], [4.415, 9.441, 23.947], [7.911, 9.443, 23.948], [0.915, 9.447, 23.952], [2.762, 7.454, 16.46], [6.109, 0.665, 18.326], [3.466, 10.426, 14.952], [9.876, 6.387, 18.144], [4.667, 5.88, 14.387], [0.272, 8.766, 14.456], [8.962, 0.927, 17.867], [9.859, 8.121, 13.136], [5.812, 3.545, 16.239], [10.07, 3.627, 15.979], [5.721, 8.815, 13.629], [0.856, 9.802, 18.925], [9.722, 8.957, 18.305], [5.295, 7.546, 14.82], [6.39, 2.322, 15.3], [8.139, 7.724, 16.392], [5.918, 5.235, 15.626], [7.813, 0.658, 13.612], [3.143, 1.458, 18.139], [4.108, 3.674, 16.766], [8.874, 3.153, 12.196], [9.388, 0.925, 14.056], [2.728, 2.537, 16.656], [6.111, 8.686, 18.022], [0.869, 0.366, 17.441], [7.865, 4.592, 18.74], [1.213, 3.615, 16.734], [6.246, 1.244, 13.982], [9.828, 1.911, 15.597], [9.756, 7.693, 16.973], [6.352, 3.585, 18.033]]}, "structure_after_r2SCAN": {"cell_angstrom": [10.5, 10.5, 29.0], "elements": "Si Si Si O O Si O Si O O O O O Si O Si O Si O O O Si O O Si O O O O O Si Si Si O Si Si O Si O O O O Si O Si O O O O O Si Si O O O Si Si O O O Si O O Si O O O O O O O O O O Hf O Hf Hf Hf O O Hf O O O O O O Hf Hf O Hf Hf O O Hf Hf O O Hf Hf Hf O O O Hf O Hf O Hf Hf O O O O O Hf O O Hf O O O O O O O O O O Hf O O O O O Hf O O Hf O O O Hf O Al O Al Al O O Al Al Al Al O O O O O O O O O Al Al O O Al O Al O Al O", "tags": "011111111000010101011101111100100011001111100111110000000001000010010111211122221121122112212122121221212111221211121122111121211211222121222221111111111111111111111111111111", "positions_angstrom": [[6.223, 4.49, 6.417], [6.307, 4.38, 9.48], [8.332, 2.537, 10.644], [5.275, 1.824, 12.556], [0.213, 4.969, 11.926], [1.155, 5.644, 10.79], [0.921, 4.883, 9.378], [1.492, -0.029, 12.515], [0.937, 7.224, 10.544], [4.187, 0.811, 5.766], [7.568, 8.087, 5.868], [6.368, 3.982, 7.944], [7.666, 4.291, 5.669], [4.778, 8.57, 10.737], [9.73, 7.758, 7.349], [3.972, 1.657, 11.697], [4.166, 2.169, 7.96], [9.753, 0.475, 16.318], [9.373, 4.705, 7.603], [0.411, 7.659, 15.674], [3.26, 3.076, 11.441], [9.362, 4.528, 12.722], [4.89, 8.663, 6.221], [1.709, 6.209, 17.765], [8.36, 7.401, 12.326], [7.295, 5.65, 9.544], [8.118, 7.711, 10.726], [6.124, 9.52, 10.31], [3.679, 10.112, 8.06], [10.27, 10.38, 7.076], [7.248, 10.338, 9.378], [9.988, 9.17, 8.09], [6.169, 7.696, 6.677], [6.127, 0.39, 8.242], [6.896, 7.184, 9.749], [3.928, 4.56, 11.358], [9.416, 6.224, 5.319], [9.2, 7.764, 5.814], [9.489, 3.122, 9.694], [2.689, 5.57, 11.228], [9.594, 4.347, 14.32], [1.734, 9.409, 13.818], [1.7, 8.576, 10.073], [8.571, 9.499, 8.767], [10.389, 3.931, 8.616], [5.499, 7.136, 10.58], [8.013, 0.971, 10.304], [6.905, 3.223, 10.406], [3.321, 8.468, 9.996], [2.912, 0.725, 12.545], [9.216, 4.729, 5.973], [3.746, 9.859, 6.44], [6.428, 7.874, 8.3], [5.076, 3.48, 5.811], [2.205, 9.547, 5.899], [0.645, 10.102, 5.743], [0.906, 2.618, 6.074], [0.977, 9.071, 8.71], [0.717, 1.18, 5.271], [4.809, 4.612, 10.004], [3.995, 2.358, 6.34], [5.842, 6.102, 6.378], [2.51, 2.918, 5.948], [4.596, 0.791, 8.722], [4.241, 0.913, 10.278], [0.59, 2.769, 7.694], [10.373, 3.712, 5.397], [1.299, 9.708, 11.148], [10.183, 8.895, 5.048], [4.464, 8.825, 12.275], [0.163, 0.776, 12.85], [4.722, 4.948, 12.698], [9.36, 4.185, 21.777], [5.127, 10.188, 14.36], [6.018, 6.882, 16.331], [4.132, 6.482, 17.253], [0.61, 0.05, 22.07], [5.859, 7.958, 23.167], [2.355, 2.712, 23.17], [5.859, 9.432, 21.778], [4.348, 2.986, 19.681], [0.488, 4.538, 18.18], [5.859, 1.46, 21.585], [2.403, 3.866, 18.577], [4.045, 8.28, 19.652], [4.107, 1.415, 23.542], [0.609, 1.42, 23.543], [4.043, 0.435, 19.925], [5.905, 1.746, 19.432], [9.359, 2.714, 23.17], [2.36, 9.435, 21.784], [9.313, 1.581, 19.43], [5.856, 2.71, 23.169], [7.178, 8.049, 13.182], [0.609, 6.668, 23.543], [9.362, 7.962, 23.172], [3.964, 9.788, 18.102], [2.36, 1.462, 21.584], [2.658, 1.255, 15.102], [4.109, 0.048, 22.069], [4.107, 5.296, 22.063], [7.416, 9.522, 18.121], [5.862, 6.708, 21.58], [4.104, 5.701, 19.898], [7.605, 1.415, 23.541], [2.469, 2.064, 19.557], [2.854, 6.037, 14.776], [4.265, 4.508, 18.164], [7.61, 6.665, 23.536], [0.608, 5.301, 22.067], [5.662, 7.103, 19.511], [0.605, 3.862, 23.596], [7.922, 5.426, 19.918], [0.553, 5.595, 19.97], [9.012, 3.8, 17.375], [4.108, 3.856, 23.591], [9.316, 7.062, 19.589], [2.127, 8.787, 18.194], [9.365, 1.464, 21.586], [2.36, 7.96, 23.17], [9.604, 9.9, 15.078], [3.4, 9.142, 16.098], [0.349, 2.833, 19.384], [7.64, 0.226, 19.88], [7.607, 3.858, 23.592], [8.327, 5.76, 12.512], [9.362, 9.435, 21.783], [7.489, 8.076, 19.586], [6.347, 5.73, 18.068], [5.858, 4.182, 21.778], [2.236, 7.147, 19.519], [7.709, 2.804, 19.563], [4.11, 6.663, 23.536], [2.358, 6.712, 21.583], [9.37, 6.714, 21.584], [0.534, 8.159, 19.926], [7.608, 5.297, 22.065], [0.51, 0.311, 19.89], [2.356, 4.184, 21.781], [7.609, 0.046, 22.07], [4.111, 9.105, 23.594], [7.608, 9.107, 23.595], [0.611, 9.11, 23.6], [2.494, 7.262, 16.184], [5.803, 0.385, 17.97], [3.331, 10.264, 14.663], [9.6, 6.19, 17.776], [4.471, 5.721, 14.177], [0.132, 8.658, 14.228], [8.581, 0.669, 17.476], [9.76, 7.982, 12.933], [5.602, 3.333, 15.972], [9.796, 3.442, 15.747], [5.642, 8.692, 13.523], [0.588, 9.55, 18.624], [9.512, 8.766, 18.079], [5.105, 7.375, 14.623], [6.411, 2.134, 15.184], [7.784, 7.907, 16.43], [5.692, 5.036, 15.419], [7.645, 0.474, 13.312], [2.872, 1.21, 17.823], [3.873, 3.427, 16.438], [8.824, 3.036, 12.169], [9.205, 0.844, 13.731], [2.462, 2.324, 16.376], [5.677, 8.438, 17.762], [0.527, 0.26, 17.229], [7.574, 4.301, 18.481], [0.946, 3.374, 16.455], [6.152, 1.108, 13.841], [9.557, 1.761, 15.304], [9.488, 7.574, 16.706], [6.069, 3.347, 17.781]]}, "run_times": ["melt and quench of 2 cells with the learned potential PET-MAD, 64 runs (174 atoms): 3,056 to 6,190 s each on 4 vCPUs (AMD EPYC).", "r²SCAN relaxation, 128 runs (174 atoms): 103 to 1,002 s each on 16 vCPUs (AMD EPYC, Intel Xeon).", "HSE06 single point, 4 runs (174 atoms): 357 to 930 s each on 16 vCPUs (AMD EPYC, Intel Xeon)."]}